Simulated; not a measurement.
{"material": "amorphous Zn₄₄Ga₂₈Sn₂₈ oxide", "family": "amorphous oxide semiconductors", "design": {"base": "Zn", "second": "Ga", "second_percent": 28, "third": "Sn", "third_percent": 28, "fourth": null, "fourth_percent": 0}, "nominal_atomic_percent": {"Ga": 11.57, "O": 58.68, "Sn": 11.57, "Zn": 18.18}, "method": "One cell of this glass, which learned potentials quenched from the melt and DFT then relaxed. One cell's values scatter about the glass's. Springs kept the hot anions from pairing. So fast a quench leaves more disorder than a real glass has, and the composition may really crystallise or unmix. VASP then calculated the cells in r²SCAN+rVV10 at one k-point, without spin. A cell counts as relaxed if no force is over 0.15 eV/Å. A learned potential proposes how the ions follow a strain or a field, and directions in which it slides are pinned. That can leave one cell's modulus a fifth too high. The moduli are Voigt's averages, an upper bound. Neighbours are counted within 1.32 times the cation's usual distance to its three nearest anions, and their means are over the cations. The mean bond length averages each kind of bond's median. The formation energy is from the elements' crystals and molecules, whose runs had their own cutoff and k-meshes, with no correction. The electrons' responses are plain r²SCAN's. The spectrum is of independent electrons on a finer mesh, with the empty bands raised by HSE06's shift. Tauc's line is fitted where α is 30,000 to 200,000 per cm, and no gap is given where it ends well below the cells' lowest transitions. The index is at 633 nm, from ε∞ in a finite field, with that spectrum's dispersion.", "check_against_measurements": {"summary": "Against measurements on dense films and bulk glasses of oxides and oxynitrides, this method's mean error, and its root-mean-square error in a change, were: density 1% low and 5% (45 cases); Young's modulus 18% low and 21% (29 cases); index 1% high and 3% (34 cases); dielectric constant κ 3% low and 37% (76 cases); Tauc gap 13% low and 23% (31 cases, and 1 with no value). Over amorphous materials of all sorts, they were 1% high and 2% for 50 bond lengths, and 1% high and 13% for 53 coordination numbers. No formation energy or thermal conductivity was compared.", "properties": {"density": {"bar": "met", "least_change_taken_as_resolved": "12%"}, "Young's modulus": {"bar": "missed, with an error in a change of 21% (23% among films), against a bar of 11% and 64% for predicting no change", "least_change_taken_as_resolved": "26%"}, "refractive index": {"bar": "missed, with an error in a change of 4.1% among films, against a bar of 3.5% and 19% for predicting no change", "least_change_taken_as_resolved": "7%"}, "dielectric constant κ": {"bar": "missed, with an error in a change of 37% (45% among films), against a bar of 15% and 90% for predicting no change", "least_change_taken_as_resolved": "57%"}, "mean bond length": {"bar": "missed, with an error in a change of 2.7% among films, against a bar of 2% and 22% for predicting no change", "least_change_taken_as_resolved": "4%"}, "mean coordination number": {"bar": "missed, with an error in a change of 13% (15% among films), against a bar of 10% and 69% for predicting no change", "least_change_taken_as_resolved": "17%"}}}, "atoms_in_the_cell": {"Ga": 12, "O": 61, "Sn": 12, "Zn": 19}, "density_g_per_cm3": 5.808, "youngs_modulus_gpa": 103.208, "mean_coordination": 4.767, "mean_bond_length_angstrom": 1.992, "formation_energy_ev_per_atom": -1.768, "bulk_modulus_gpa": 101.923, "shear_modulus_gpa": 38.764, "failures": [], "structure_from_the_learned_potential": {"cubic_cell_side_angstrom": 10.894, "positions_angstrom": {"Ga": [[5.276, 0.34, 0.079], [0.174, 6.892, 6.378], [7.17, 10.316, 8.967], [2.921, 8.109, 5.205], [9.114, 9.159, 3.428], [3.1, 5.744, 0.378], [1.419, 3.051, 10.122], [1.59, 4.971, 4.841], [8.388, 2.887, 4.721], [9.359, 8.428, 0.793], [5.122, 6.877, 6.438], [4.573, 5.091, 8.71]], "O": [[2.412, 2.969, 8.527], [1.603, 6.79, 5.149], [3.333, 6.166, 9.535], [0.783, 1.372, 10.416], [10.505, 7.408, 10.513], [0.336, 1.493, 6.832], [6.421, 1.592, 0.88], [0.852, 4.794, 3.098], [10.41, 10.47, 3.382], [5.088, 10.704, 4.888], [2.118, 6.944, 1.381], [8.036, 9.681, 1.955], [9.988, 4.993, 1.017], [2.195, 0.651, 4.348], [7.273, 1.762, 3.508], [6.86, 4.205, 1.034], [4.52, 7.179, 4.696], [4.214, 4.874, 1.621], [8.604, 4.286, 3.271], [9.87, 9.589, 7.07], [2.905, 9.099, 3.487], [6.962, 6.873, 6.424], [1.149, 2.329, 2.322], [0.164, 4.977, 6.258], [7.99, 4.37, 5.819], [2.051, 3.314, 5.682], [8.077, 1.489, 6.027], [6.631, 9.89, 7.174], [8.576, 0.676, 8.827], [1.743, 10.241, 1.291], [6.293, 9.755, 10.522], [5.147, 2.473, 6.755], [4.816, 3.515, 9.564], [9.003, 6.112, 8.57], [4.4, 5.247, 6.877], [8.226, 8.624, 8.737], [9.438, 7.24, 5.585], [9.959, 7.796, 2.468], [0.76, 7.396, 8.031], [7.945, 9.465, 4.785], [9.569, 1.727, 1.309], [2.059, 4.158, 0.508], [5.934, 0.998, 9.044], [4.55, 10.334, 1.693], [3.387, 0.228, 7.699], [0.081, 3.908, 9.139], [1.098, 9.973, 8.746], [1.619, 9.257, 5.877], [4.165, 2.171, 2.705], [3.64, 1.091, 10.379], [3.302, 4.737, 4.026], [9.908, 9.896, 10.673], [7.039, 6.62, 3.167], [5.767, 4.239, 3.946], [7.839, 7.305, 0.583], [10.123, 2.489, 4.212], [6.209, 5.956, 8.797], [3.162, 8.951, 10.3], [3.916, 8.196, 7.008], [7.662, 3.416, 8.665], [4.837, 7.542, 1.686]], "Sn": [[0.832, 3.412, 7.315], [5.106, 6.047, 3.128], [4.184, 1.91, 8.445], [3.157, 8.69, 1.466], [10.37, 8.76, 8.953], [3.846, 0.201, 3.429], [6.079, 2.995, 2.402], [2.105, 10.703, 10.262], [7.662, 5.087, 7.609], [2.687, 3.625, 2.421], [10.239, 3.449, 2.389], [8.159, 8.572, 6.575]], "Zn": [[7.505, 7.072, 9.654], [0.302, 0.557, 1.876], [9.711, 0.961, 10.321], [1.604, 10.791, 7.005], [6.948, 0.261, 4.97], [8.043, 5.624, 1.69], [4.719, 10.099, 6.763], [6.646, 3.221, 10.286], [0.903, 1.909, 4.783], [2.642, 7.877, 8.652], [8.18, 5.923, 4.581], [0.314, 6.394, 1.918], [1.067, 9.886, 4.197], [10.207, 5.527, 9.97], [6.462, 8.588, 1.294], [4.429, 3.76, 5.497], [7.99, 0.712, 1.876], [6.972, 2.001, 7.549], [9.5, 0.624, 7.091]]}}, "structure_relaxed_by_dft": {"cubic_cell_side_angstrom": 10.859, "positions_angstrom": {"Ga": [[5.262, 0.331, 0.085], [0.178, 6.896, 6.345], [7.148, 10.268, 8.952], [2.919, 8.096, 5.186], [9.083, 9.105, 3.441], [3.119, 5.735, 0.378], [1.408, 3.053, 10.087], [1.583, 4.969, 4.811], [8.358, 2.877, 4.708], [9.315, 8.415, 0.8], [5.104, 6.854, 6.426], [4.54, 5.059, 8.675]], "O": [[2.422, 2.991, 8.496], [1.599, 6.784, 5.109], [3.306, 6.148, 9.49], [0.776, 1.37, 10.385], [10.484, 7.387, 10.498], [0.344, 1.5, 6.805], [6.41, 1.588, 0.878], [0.841, 4.772, 3.076], [10.368, 10.435, 3.365], [5.061, 10.661, 4.89], [2.113, 6.921, 1.383], [8.008, 9.634, 1.955], [9.961, 4.96, 0.992], [2.21, 0.636, 4.396], [7.24, 1.745, 3.501], [6.853, 4.199, 1.038], [4.522, 7.174, 4.678], [4.235, 4.827, 1.599], [8.574, 4.276, 3.254], [9.84, 9.543, 7.041], [2.883, 9.08, 3.474], [6.946, 6.848, 6.395], [1.159, 2.303, 2.32], [0.163, 4.966, 6.228], [7.986, 4.362, 5.803], [2.082, 3.313, 5.655], [8.059, 1.481, 6.011], [6.6, 9.855, 7.154], [8.54, 0.689, 8.783], [1.73, 10.198, 1.274], [6.271, 9.694, 10.504], [5.146, 2.458, 6.751], [4.808, 3.502, 9.563], [8.982, 6.12, 8.518], [4.357, 5.22, 6.84], [8.201, 8.599, 8.714], [9.41, 7.238, 5.527], [9.917, 7.743, 2.472], [0.761, 7.364, 8.016], [7.898, 9.439, 4.773], [9.527, 1.728, 1.296], [2.045, 4.163, 0.506], [5.91, 0.981, 9.04], [4.547, 10.291, 1.698], [3.364, 0.224, 7.725], [0.066, 3.894, 9.091], [1.076, 9.952, 8.715], [1.588, 9.215, 5.873], [4.148, 2.156, 2.695], [3.62, 1.106, 10.375], [3.298, 4.754, 3.983], [9.869, 9.882, 10.64], [7.008, 6.614, 3.155], [5.759, 4.212, 3.958], [7.81, 7.272, 0.58], [10.091, 2.473, 4.189], [6.172, 5.948, 8.748], [3.166, 8.927, 10.26], [3.896, 8.177, 6.994], [7.654, 3.414, 8.648], [4.799, 7.49, 1.67]], "Sn": [[0.844, 3.409, 7.279], [5.086, 6.013, 3.129], [4.178, 1.91, 8.437], [3.142, 8.665, 1.459], [10.339, 8.726, 8.933], [3.836, 0.2, 3.424], [6.059, 2.988, 2.394], [2.104, 10.675, 10.213], [7.637, 5.076, 7.585], [2.683, 3.613, 2.399], [10.205, 3.433, 2.37], [8.123, 8.543, 6.552]], "Zn": [[7.448, 7.06, 9.626], [0.286, 0.544, 1.847], [9.671, 0.987, 10.274], [1.603, 10.766, 6.971], [6.912, 0.265, 4.964], [8.036, 5.614, 1.684], [4.695, 10.072, 6.766], [6.647, 3.207, 10.269], [0.913, 1.91, 4.739], [2.636, 7.856, 8.618], [8.169, 5.913, 4.556], [0.313, 6.372, 1.884], [1.054, 9.857, 4.187], [10.171, 5.512, 9.925], [6.429, 8.536, 1.323], [4.398, 3.723, 5.478], [7.963, 0.696, 1.878], [6.982, 1.973, 7.554], [9.488, 0.613, 7.051]]}}, "run_times": ["melt and quench on the learned potential PET-MAD-S 1.6 (with VASP's single points, to correct its pressure), 6 runs (102 to 104 atoms): 2,495 to 3,695 s each on 16 vCPUs (AMD EPYC).", "r²SCAN+rVV10 relaxation in VASP, 6 runs (102 to 104 atoms): 659 to 2,874 s each on 16 vCPUs (AMD EPYC, Intel Xeon).", "r²SCAN response to a field in VASP, 4 runs (102 to 104 atoms): 2,445 to 3,841 s each on 16 vCPUs (AMD EPYC).", "r²SCAN+rVV10 force constants in VASP, 4 runs (102 to 104 atoms): 1,651 to 7,325 s each on 16 vCPUs (AMD EPYC, Intel Xeon).", "r²SCAN+rVV10 elastic constants in VASP, 6 runs (102 to 104 atoms): 1,917 to 3,858 s each on 16 vCPUs (AMD EPYC, Intel Xeon).", "HSE06 levels in VASP, 4 runs (102 to 104 atoms): 246 to 436 s each on 16 vCPUs (AMD EPYC).", "r²SCAN optical spectrum in VASP, 4 runs (102 to 104 atoms): 1,380 to 1,932 s each on 16 vCPUs (AMD EPYC, Intel Xeon)."]}